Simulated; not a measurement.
{"formula": "MnFeSb", "space_group": "Pnma", "property": "relaxed structure and formation energy", "method": {"name": "r²SCAN", "program": "dft", "known_error": "On magnetic metals in our tests, it missed measured formation enthalpies by 0.08 eV per atom and volumes by 2% on average. Its competing phases and elements may have used any of our builds. Put on one zero, their energies agreed within 0.13 meV per atom in nine of ten, but about one magnetic run in fifty ended in another state."}, "notes": ["The values with spin–orbit coupling rest on a further run, with no atom moved and the spins started along c. All the others leave it out.", "The hull is built from a list of measured and predicted phases of these elements, in the same method. Most of those were relaxed by a learned potential and then loosely by DFT, which in a few left the potential's cell as it was.", "In our tests the cohesive energies of 22 transition metals missed by 0.4 eV per atom on average, and a compound carries its elements' errors in proportion.", "The states at the Fermi level are averaged over about 0.1 eV.", "r²SCAN puts the magnetic metals Cr, Fe and Co too low in energy beside many of their compounds, so one that has been made can seem unstable, most of all where that element is among its competing phases. In our tests, the formation energies of CoSb, Co₂P, Zr₂Co, HfCo₂, FeGe, FeSi and Cr₃Si lay about 0.1 to 0.2 eV per atom above measured ones, but those of Pt's alloys with Cr or Fe (CrPt₃, FePt, FePt₃ and Fe₃Pt) lay about as far below.", "A non-collinear magnetic order, of which none was calculated, may be lower.", "r²SCAN can give a metal moments that are too large, or that the real one lacks, and can choose the wrong order.", "r²SCAN's large moments on Mn made several metals' volumes over 5% too large in our tests."], "caution": "Some of these results are doubtful; see the notes after them.", "structure": {"cell": {"a": 8.297, "b": 3.904, "c": 6.585}, "sites": [["Mn", "4c", 0.1057, 0.25, 0.1873], ["Fe", "4c", 0.4094, 0.25, 0.0026], ["Sb", "4c", 0.1475, 0.25, 0.7719]], "relaxed_in": "r²SCAN", "before_relaxation": {"source": "a calculated one from the Alexandria database", "space_group": "Pnma", "cell": {"a": 8.293, "b": 3.867, "c": 6.304}, "sites": [["Mn", "4c", 0.1118, 0.25, 0.2077], ["Fe", "4c", 0.4033, 0.25, 0.0001], ["Sb", "4c", 0.1425, 0.25, 0.7748]]}}, "values": {"formation_energy_eV_per_atom": -0.038, "energy_above_hull_meV_per_atom": 119, "cohesive_energy_eV_per_atom": 3.52, "band_gap_eV": 0.0, "states_at_fermi_level_per_eV_per_atom": 0.32, "unenhanced_sommerfeld_coefficient_mJ_per_K2_per_mol_of_atoms": 0.75, "density_g_per_cm3": 7.24, "volume_Å3_per_atom": 17.78, "magnetic_order": "ferrimagnetic", "kind_of_order_is_decided_in_this_method": true, "net_moment_μB_per_formula_unit": 4.01, "formation_energy_with_spin_orbit_eV_per_atom": -0.035, "band_gap_with_spin_orbit_eV": 0.0, "states_at_fermi_level_with_spin_orbit_per_eV_per_atom": 0.32, "dimensions_of_bonding": 3, "is_polar": false, "nearest_neighbours_Å": {"Fe–Fe": 2.46, "Mn–Fe": 2.61, "Fe–Sb": 2.65}, "neighbours": {"Mn": "4 Fe (1 at 2.61, 1 at 2.80 and 2 at 2.85 Å) and 5 Sb (1 at 2.76 and 4 at 2.88 Å)", "Fe": "2 Fe at 2.46 Å, 4 Mn (1 at 2.61, 1 at 2.80 and 2 at 2.85 Å) and 4 Sb (1 at 2.65 and 3 at 2.68 Å)", "Sb": "4 Fe (1 at 2.65 and 3 at 2.68 Å) and 5 Mn (1 at 2.76 and 4 at 2.88 Å)"}, "shortest_distances_of_other_pairs_Å": {"Mn–Mn": 3.6, "Sb–Sb": 3.9}, "lowest_mixture_of_other_formulas": [{"formula": "MnSb", "space_group": "P6_3/mmc", "share_of_atoms": 0.667, "formation_energy_eV_per_atom": -0.235, "structure_is_from": "the Materials Project"}, {"formula": "Fe", "share_of_atoms": 0.333}], "energy_above_that_mixture_meV_per_atom": 119}, "notes_on_the_results": {"notes": ["DFT reaches this structure both by itself and after a learned potential has taken the relaxation's first steps. No distortion of lower symmetry was looked for, except any that an order of spins or orbitals brings, so the crystal may be unstable against one.", "The formation energy is relative to antiferromagnetic δ-Mn (lower in r²SCAN than its usual form), ferromagnetic bcc Fe and rhombohedral Sb.", "Another structure of this formula, one built by analogy in space group P4/nmm, lies 4 meV per atom below the crystal, which counts as a tie, and has nearly the same volume.", "In its magnetic order, a distortion shifts atoms by up to 0.03 Å, which is averaged out in the structure that is given."]}, "run_times": {"relaxation_and_ground_state": ["The learned potential PET-OMat, first guess at the structure, which DFT may not use (12 atoms): 9 s on 4 vCPUs (AMD EPYC).", "r²SCAN single point, 2 runs (12 atoms, spin-polarised): 20 s (54 k-points) and 28 s (48 k-points) on 4 vCPUs (Intel Xeon).", "r²SCAN single point, 61 runs (spin-polarised): from 7 s (12 atoms, 200 k-points, light settings) to 51 s (12 atoms, 420 k-points) on 16 vCPUs, summing to 24 min.", "r²SCAN relaxation, 8 runs (spin-polarised): from 11 s (12 atoms, 90 k-points, 5 steps) to 1.9 min (24 atoms, 96 k-points, 7 steps) on 16 vCPUs, summing to 6.5 min.", "r²SCAN single point with band energies (12 atoms, 420 k-points, bands at 297 k-points, spin-polarised): 54 s on 16 vCPUs (Intel Xeon).", "r²SCAN single point with density of states (12 atoms, 96 k-points, 768-point k-mesh for the density of states, spin-polarised): 31 s on 16 vCPUs (Intel Xeon).", "r²SCAN+SOC single point with density of states (12 atoms, 96 k-points, 768-point k-mesh for the density of states): 89 s on 16 vCPUs (Intel Xeon).", "Together these used 9.1 vCPU-hours."]}}